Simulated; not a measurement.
{"formula": "Ir", "space_group": "Fm-3m", "property": "dilute substitutional solute", "of": {"solute": "Al"}, "method": {"name": "r²SCAN supercell, relaxed in a fixed cell and corrected for its strain", "program": "dft", "known_error": "In pure non-magnetic metals, plain r²SCAN missed 22 measured heats of solution by 0.13 eV on average and up to 0.5, 32 changes of volume by 0.6 Å³ and up to 3.8, with transition metals' the worst, and 18 bindings with a vacancy by 0.07 eV and up to 0.2, and all three heats at saturation were 0.3 to 0.7 eV too high."}, "notes": ["One atom of Al took the place of one of Ir in a supercell of 48 atoms that repeats every 9.4 Å, and the atoms were relaxed in the fixed cell.", "No site between the atoms was calculated. Each relaxation kept its starting symmetry, so a lower form with less would have been missed. Zero-point motion and the entropy of vibrations are left out.", "The values leave out spin–orbit coupling."], "caution": "The crystal's structure or ground state is in some doubt; see the notes after the results.", "structure": {"cell": {"a": 3.844}, "sites": [["Ir", "4a", 0, 0, 0]], "relaxed_in": "r²SCAN", "starting_structure": "a measured one from the Crystallography Open Database"}, "values": {"replaces": "Ir", "heat_of_solution_from_its_element_eV": -1.66, "heat_of_solution_at_saturation_eV": 0.41, "change_of_volume_Å3_per_solute_atom": -0.7, "strongest_binding_with_a_neighbouring_vacancy_eV": -0.17}, "ground_state": {"method": "r²SCAN", "program": "dft", "energy_above_hull_meV_per_atom": 0, "magnetic_order": "none"}, "notes_on_the_results": {"notes": ["Its heat of solution is −1.66 eV, counted from fcc Al (space group Fm-3m), so dissolving it gives off heat. At saturation the heat is 0.41 eV, with a chemical potential, counted from the element at 0 K, of −2.07 eV for Al, in equilibrium with solid IrAl from the Materials Project. The higher that is, the less dissolves.", "Relaxing moves the nearest atoms: 12 Ir by 0.01 Å inwards on average. By the cell's stress and the host's bulk modulus, each atom of Al would shrink the crystal by 0.7 Å³, or 5% of a mean atom's volume. No moment was put on the solute.", "Its binding energy with a vacancy of Ir at 2.72 Å is −0.17 eV, so they repel. There the Al moves 0.10 Å towards the empty site. That is counted from the solute and the vacancy in cells of their own, with every cell corrected for its strain.", "The remaining notes are on the crystal's structure and ground state.", "Learned potentials relaxed some other structures of this formula and put them higher, and DFT didn't calculate them, so one may still be lower."]}, "run_times": {"this_property": ["Choice of a supercell: 4 s on 16 vCPUs (AMD EPYC).", "r²SCAN single point, 3 runs (1 atom, 10,368 k-points): 27 to 28 s each on 4 vCPUs (AMD EPYC), summing to 82 s.", "r²SCAN single point, 6 runs: from 52 s (47 atoms, 3×3×3 k-mesh, spin-polarised) to 4.2 min (47 atoms, 6×6×6 k-mesh) on 16 vCPUs (AMD EPYC), summing to 13 min.", "r²SCAN relaxation in a fixed cell, 6 runs (3×3×3 k-mesh): from 30 s to 60 s (both of those: 47 atoms, 5 steps) on 16 vCPUs (AMD EPYC), summing to 4.6 min.", "Together these used 4.9 vCPU-hours.", "Its runs, timed or not, include those on the perfect crystal, but not any shared ones behind its elements' energies and its competing phases."]}}